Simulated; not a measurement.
{"formula": "BaSnV2O8", "space_group": "P-3", "property": "electric field gradients and quadrupole couplings", "method": {"name": "r²SCAN", "program": "dft", "known_error": "In our tests on 74 crystals, 83 quadrupole couplings of various elements lay typically 10% from the measured ones, and within 25% four times in five, though small ones can be far off."}, "notes": ["The gradients are for atoms at rest. Vzz is the tensor's principal value of largest size. A coupling is the size of eQVzz/h, for the isotope's tabulated quadrupole moment Q (Stone, IAEA, INDC(NDS)-0833, 2021). A site's number counts its element's sites in the structure's order.", "Spin–orbit coupling is left out, which can move the gradients at and beside Sn. In our tests it moved some heavy elements' by next to nothing, and Bi's in Bi₂Se₃ by over half.", "The remaining notes are on the crystal's structure and ground state.", "In our tests on thirteen oxides of pentavalent V, the gap in r²SCAN was from 13% narrower than the measured one to 30% wider, and more often wider."], "structure": {"cell": {"a": 5.385, "c": 7.417}, "sites": [["Ba", "1a", 0, 0, 0], ["Sn", "1b", 0, 0, 0.5], ["V", "2d", "1/3", "2/3", 0.261], ["O", "2d", "1/3", "2/3", 0.0391], ["O", "6g", 0.0779, 0.3257, 0.3277]], "relaxed_in": "r²SCAN", "starting_structure": "a calculated one from the Alexandria database"}, "values": {"sites": {"Ba": {"Vzz_1e21_V_per_m2": -9.29, "asymmetry": 0.0, "isotope": "137Ba", "quadrupole_coupling_size_MHz": 53.0, "highest_NQR_line_MHz": 26.5}, "Sn": {"Vzz_1e21_V_per_m2": -4.43, "asymmetry": 0.0}, "V": {"Vzz_1e21_V_per_m2": 0.48, "asymmetry": 0.0, "Vzz_axis": "along c (towards a neighbouring O)", "isotope": "51V", "quadrupole_coupling_size_MHz": 0.602, "highest_NQR_line_MHz": 0.129}, "O1": {"Vzz_1e21_V_per_m2": 0.61, "asymmetry": 0.0, "isotope": "17O", "quadrupole_coupling_size_MHz": 0.378, "highest_NQR_line_MHz": 0.113}, "O2": {"Vzz_1e21_V_per_m2": 5.94, "asymmetry": 0.16, "isotope": "17O", "quadrupole_coupling_size_MHz": 3.68, "highest_NQR_line_MHz": 1.1}}}, "ground_state": {"method": "r²SCAN", "program": "dft", "energy_above_hull_meV_per_atom": 9, "magnetic_order": "none"}, "notes_on_the_results": {"notes": ["By Löwdin's projections, V's d orbitals hold 3.26 electrons, and dxy + dx²−y² − (dxz + dyz)/2 − dz² is −0.13, with z along the axis of Vzz. These counts move charge from anions to cations, so they compare only between sites with like neighbours, and to about 0.03 electron. A positive imbalance makes Vzz more positive, but uneven p orbitals, which aren't counted, often outweigh it.", "The remaining notes are on the crystal's structure and ground state.", "The crystal lies 9 meV per atom above another structure of this formula, one from our own calculations in space group C2/m."]}, "run_times": {"this_property": ["r²SCAN single point with electric field gradients (12 atoms, 192 k-points): 13 s on 4 vCPUs (AMD EPYC).", "r²SCAN single point (12 atoms, 192 k-points): 15 s on 4 vCPUs (AMD EPYC).", "Together these used 1.9 vCPU-minutes."]}}